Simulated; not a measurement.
{"formula": "Sc2Mn4Fe3C3", "space_group": "C2/c", "property": "orbital make-up of the electronic states", "method": {"name": "r²SCAN, with Löwdin's projections of the states", "program": "our DFT code", "known_error": "In our tests on 61 crystals, our DFT code and VASP agreed within 0.05 eV on a centre and 1 point on a share nine times in ten, but another choice of orbitals often changes a share by 10 to 60% of itself, and typically moves a centre by 0.1 eV, or by 0.3 for an early metal's d and 0.7 for a metal's p."}, "notes": ["Our DFT code projects the states on free atoms' orbitals, made orthogonal by Löwdin's method, and our own script averages over energy, so counts and shares are approximate.", "A shell's centre is the mean energy of the middle 80% of its filled states, over all its element's atoms, and its marks are the means around their 10% and 90% points. Its count includes its share of the bonds, so a formally empty shell has one too.", "Energies are from the Fermi level, and states are counted down to −12 eV, or −17 for Sc 3d and C 2p. A shell may have gaps between its marks, so its centre is a mean and needn't be a level. Weight in a distant band can pull a mark far out, and the centre too.", "Densities of states are of both spins, and are converged to about 5%, except beside narrow peaks and in dips. Those at the Fermi level are averaged over about 0.1 eV, so beside a steep edge they take in its tail.", "The rest of the states lies in shells that aren't named, such as most elements' outer s, or in no orbital, as between the atoms. Most metals' empty p shells aren't projected on, so their neighbours' counts and shares take in part of that weight.", "The d shell of Sc is wide enough to take in part of the neighbours' states, so its weight in the filled states and at the Fermi level can be too high.", "The remaining notes are on the crystal's structure and ground state.", "r²SCAN puts the magnetic metals Cr, Fe and Co too low in energy beside many of their compounds, so one that has been made can seem unstable, most of all where that element is among its competing phases.", "r²SCAN can give a metal moments that are too large, or that the real one lacks, and can choose the wrong order."], "structure": {"cell": {"a": 8.834, "b": 5.122, "c": 12.813, "beta": 103.8}, "sites": [["Sc", "8f", 0.04, 0.0814, 0.8791], ["Mn", "8f", 0.1094, 0.4053, 0.0772], ["Mn", "8f", 0.2293, 0.4215, 0.4229], ["Fe", "4e", 0, 0.4195, 0.25], ["Fe", "8f", 0.2476, 0.1611, 0.2513], ["C", "4c", 0.25, 0.25, 0], ["C", "8f", 0.0887, 0.2662, 0.5001]], "relaxed_in": "r²SCAN", "starting_structure": "a calculated one from the Open Quantum Materials Database"}, "values": {"filled_shells": {"Sc 3d": {"electrons_per_atom": 1.9, "centre_eV": -2.37, "lower_mark_eV": -7.0, "upper_mark_eV": -0.4}, "Mn 3d": {"electrons_per_atom": 5.8, "centre_eV": -2.48, "lower_mark_eV": -5.2, "upper_mark_eV": -0.6}, "Fe 3d": {"electrons_per_atom": 6.7, "centre_eV": -2.56, "lower_mark_eV": -4.1, "upper_mark_eV": -0.7}, "C 2p": {"electrons_per_atom": 3.4, "centre_eV": -4.42, "lower_mark_eV": -6.1, "upper_mark_eV": -1.9}}, "states_at_the_fermi_level_per_eV_per_atom": 0.46, "mean_states_per_eV_per_atom_in_ranges_from_the_fermi_level": {"−1.5 to 0 eV": 0.94, "−0.3 to 0 eV": 0.62, "0 to 0.3 eV": 0.44, "0 to 1.5 eV": 0.63}, "shares_at_the_fermi_level_percent": {"Mn 3d": 37, "Fe 3d": 32, "Sc 3d": 12, "C 2p": 9, "the rest": 10}, "states_at_the_fermi_level_per_eV_per_atom_of_its_element": {"Sc 3d": 0.34, "Mn 3d": 0.51, "Fe 3d": 0.59, "C 2p": 0.16}}, "ground_state": {"method": "r²SCAN", "program": "our DFT code", "energy_above_hull_meV_per_atom": 68, "magnetic_order": "antiferromagnetic"}, "notes_on_the_results": {"notes": ["Within 1.5 eV of the Fermi level the density of states, per eV and atom and averaged over about 0.1 eV, is highest (1.15) at −1.10 eV. Within 1.5 eV of the Fermi level it is lowest (0.34) at +0.40 eV."]}, "run_times": {"this_property": ["Our DFT code, r²SCAN single point with density of states (24 atoms, 8×8×8 k-mesh, 15×15×15 k-mesh for the density of states, spin-polarised): 21 min on 16 vCPUs (AMD EPYC)."]}}